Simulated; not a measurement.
{"reaction": "TaBr5 + SiH4 → TaHBr4 + SiH3Br", "what": "Exchange of Br in tantalum pentabromide with SiH4, giving the hydride and SiH3–Br, in the gas", "about": "Each species is calculated as one uncharged molecule in vacuum, in its lowest form found, whatever its form in a real solid, liquid or vapour. Molecules are chosen to fill series, and some have never been made.", "series": ["Exchange of Br in MBr5 with SiH4, giving the hydride and SiH3–Br, in the gas", "Exchange of X in TaX5 with SiH4, giving the hydride and SiH3–X, in the gas", "Exchange of Br in TaBr5 with a co-reactant, in the gas"], "method": {"program": "The DFT code, in Gaussian basis sets, with all electrons and scalar relativity (X2C).", "structures": "Shapes, conformers and spins were searched with the learned potential OrbMol-v2. The lowest few of each spin were then relaxed in PBE0-D3(BJ), which also gave the harmonic vibrations. That used x2c-TZVPPall on C and H, and the energies' basis on other atoms.", "energies": "Single points on those structures, each with a search for lower electronic states, in x2c-TZVPPall (quadruple zeta from K on) with added diffuse functions, and with no counterpoise correction. Open shells are unrestricted, and so is a singlet where that lowers it. Each species has the spin that is lowest in ωB97M-V, which is the main method. ωB97M(2) is a double hybrid.", "CCSD(T)": "On restricted Hartree–Fock orbitals, in x2c-TZVPPall, plus MP2's change on going to x2c-QZVPPall with added diffuse functions. Hf to Hg instead have cc-pwCVTZ-PP and cc-pwCVQZ-PP, with core potentials. The valence is correlated, with any shells just under it, and the rest is frozen. It isn't extrapolated to a complete basis.", "thermal_terms": "An ideal gas at 1 bar, of rigid rotors with PBE0-D3(BJ)'s unscaled harmonic vibrations. The entropy of modes under about 100 cm⁻¹ is damped by Grimme's formula. Only one conformer counts, so entropies and free energies of floppy molecules are rough. All the methods share these terms, and the spin–orbit shift.", "charges_and_bond_orders": "Intrinsic charges and spin populations come from the DFT code's own form of intrinsic atomic orbitals, and bond orders are Wiberg–Mayer indices in similar orbitals.", "spin_orbit_coupling": "Its shift is that of self-consistent two-component PBE0, in a triple-zeta basis with spin–orbit core potentials on heavy atoms. A light degenerate radical has its first-order lowering instead, and a free F, Cl or Br atom has its hydride's shift plus that lowering (an atom's from the DFT code's built-in PBE atom)."}, "check_against_measurements": "This reaction counts as unchecked, as the check had too few cases like it. On 30 measured exchange enthalpies (nearly all the mean, per ligand, of replacing all of a centre's halides, methyls or hydrides with HF or water), ωB97M-V is off by a mean of 5 kJ/mol (11%), and passes the marks that were set beforehand.", "check_of_the_search": "Of 139 random reactions that were searched again, with 2.5 times the effort and other random starts, 0 of 263 species and 2 of 32 saddles came out over 4 kJ/mol lower. The largest fall in a barrier was 41 kJ/mol (13%). The reaction enthalpies moved by a mean of 0.1 kJ/mol (0.04%). That leaves out 1 whose repeat hadn't ended.", "products_less_reactants": {"enthalpy_at_298_K_kJ_per_mol": {"ωB97M-V": 25.6, "PBE0-D3(BJ)": 32.1, "r²SCAN-D4": 36.2, "ωB97M(2)": 37.2, "CCSD(T)": 35.0}, "agreement": "The 5 values agree on its sign. They span 12 kJ/mol, or 45% of ωB97M-V's.", "its_parts_kJ_per_mol": {"ωB97M-V electronic energy": 24.6, "spin–orbit shift": 0.5, "PBE0-D3(BJ) zero-point energy": 3.9, "heating to 298 K": -3.3}, "PBE0-D3(BJ)_entropy_at_298_K_J_per_mol_K": 29, "ωB97M-V_Gibbs_energy_at_1_bar_kJ_per_mol": {"298 K": 17, "500 K": 11, "700 K": 4}, "D3(BJ)_dispersion's_part_of_PBE0's_value_kJ_per_mol": 5.6}, "barrier": {"path": "One step, in the reactant's spin, in which one molecule of silane passes a hydrogen to the centre and takes the ligand, through a four-membered ring. No other mechanism was searched, and one may be faster.", "search": "It's the lowest found in 16 tries with the learned potential OrbMol-v2, refined in PBE0-D3(BJ). It was followed downhill to both sides in PBE0-D3(BJ) too.", "check_against_measurements": "This kind of step is unchecked, as the check had no such case. A check on 9 measured activation energies (of β-hydride elimination from alkyls of B, Al and Ga, and of the decay of SiH4, Si2H6 and GeH4) missed its marks, as only 5 gave a saddle in PBE0. With ωB97M-V added for such saddles, 9 of the same cases give one, and ωB97M-V is off by a mean of 10 kJ/mol (6.3%), and most on Si2H6, whose saddle lies under its products. Its changes between like molecules are 83% off, and too few are clear for a verdict.", "from_the_separate_reactants_to_the_saddle_without_tunnelling": {"enthalpy_at_298_K_kJ_per_mol": {"ωB97M-V": 67.8, "PBE0-D3(BJ)": 59.9, "r²SCAN-D4": 70.0, "ωB97M(2)": 71.1, "CCSD(T)": 70.8}, "agreement": "The 5 values agree on its sign. They span 11 kJ/mol, or 16% of ωB97M-V's.", "its_parts_kJ_per_mol": {"ωB97M-V electronic energy": 63.7, "spin–orbit shift": 1.2, "PBE0-D3(BJ) zero-point energy": 6.4, "heating to 298 K": -3.4}, "PBE0-D3(BJ)_entropy_at_298_K_J_per_mol_K": -138, "ωB97M-V_Gibbs_energy_at_1_bar_kJ_per_mol": {"298 K": 109, "500 K": 138, "700 K": 168}, "D3(BJ)_dispersion's_part_of_PBE0's_value_kJ_per_mol": -19.9}, "saddle_in_PBE0-D3(BJ)": {"imaginary_wavenumber_cm⁻¹": 239, "breaking": [{"bond": "Si–H", "length_Å": 1.711, "order": 0.37}, {"bond": "Ta–Br", "length_Å": 2.703, "order": 0.5}], "forming": [{"bond": "Ta–H", "length_Å": 1.836, "order": 0.41}, {"bond": "Br–Si", "length_Å": 2.517, "order": 0.48}], "moving_hydrogen's_intrinsic_charge_e": -0.21, "centre's_intrinsic_charge_e": 1.06, "atoms_Å": "Ta 0.000 0.000 0.000; Br -1.626 -0.873 -1.975; Br 0.577 -2.382 0.327; Br 1.568 0.557 -1.763; Br -1.373 2.032 0.013; Br 1.085 0.611 2.070; Si -2.802 -1.671 0.103; H -1.586 -0.619 0.688; H -3.827 -0.612 0.200; H -2.534 -2.326 1.412; H -3.265 -2.798 -0.745"}}, "rates": {"method": "Transition-state theory for this one path, with no tunnelling or recrossing, for a free precursor molecule in 100 Pa of the co-reactant. It's capped where the step or its reverse would outrun the collisions of hard spheres 5 Å across. It's the forward rate alone, in the high-pressure limit, so a small molecule at a reactor's pressure can be far slower, and a surface far faster. The rates aren't checked against measurements, and an error of 10 kJ/mol changes one 8-fold at 300 °C. The methods share their entropies, whose error can be tenfold too, and isn't in the spread.", "200 °C": {"log10_of_the_rate_per_s": {"ωB97M-V": -4.9, "PBE0-D3(BJ)": -4.0, "r²SCAN-D4": -5.1, "ωB97M(2)": -5.2, "CCSD(T)": -5.2}, "spread_across_methods_in_powers_of_ten": 1.2, "in_ωB97M-V": {"set_by": "the saddle", "ΔH_kJ_per_mol": 68, "log10_of_the_prefactor_of_exp(−ΔH/RT)_per_s": 2.7}}, "300 °C": {"log10_of_the_rate_per_s": {"ωB97M-V": -3.5, "PBE0-D3(BJ)": -2.8, "r²SCAN-D4": -3.7, "ωB97M(2)": -3.8, "CCSD(T)": -3.8}, "spread_across_methods_in_powers_of_ten": 1.0, "in_ωB97M-V": {"set_by": "the saddle", "ΔH_kJ_per_mol": 69, "log10_of_the_prefactor_of_exp(−ΔH/RT)_per_s": 2.8}}, "400 °C": {"log10_of_the_rate_per_s": {"ωB97M-V": -2.6, "PBE0-D3(BJ)": -2.0, "r²SCAN-D4": -2.7, "ωB97M(2)": -2.8, "CCSD(T)": -2.8}, "spread_across_methods_in_powers_of_ten": 0.9, "in_ωB97M-V": {"set_by": "the saddle", "ΔH_kJ_per_mol": 70, "log10_of_the_prefactor_of_exp(−ΔH/RT)_per_s": 2.8}}}, "species": [{"species": "TaBr5", "name": "tantalum pentabromide", "formula": "Br5Ta", "spin": "singlet", "starts_relaxed": {"by the learned potential": 16, "by DFT, until clearly higher": 3}, "in_PBE0-D3(BJ)": {"bonds_to_the_centre": [{"ligand": "Br", "count": 3, "distances_Å": {"Ta–Br": 2.418}, "bond_order": 1.1, "relaxed_force_constant_N_per_m": 194, "ligand's_intrinsic_charge_e": -0.19}, {"ligand": "Br", "count": 2, "distances_Å": {"Ta–Br": 2.469}, "bond_order": 0.98, "relaxed_force_constant_N_per_m": 180, "ligand's_intrinsic_charge_e": -0.26}], "angles_degrees": {"Br–Ta–Br": [90, 120, 180]}, "centre's_charge_e": {"intrinsic": 1.09, "Bader": 2.34}, "dipole_moment_D": 0.0, "highest_filled_level_eV": -8.23, "orbital_gap_eV": 4.51, "zero_point_energy_kJ_per_mol": 11.2, "entropy_at_298_K_J_per_mol_K": 447, "strongest_harmonic_infrared_bands_[cm⁻¹,km/mol]": [[115, 3], [255, 112], [279, 110]], "atoms_Å": "Ta 0.000 0.000 0.000; Br -1.631 -1.268 -1.257; Br 1.809 -1.393 -0.939; Br 1.008 1.970 -0.974; Br -1.809 1.392 0.942; Br 0.621 -0.698 2.230"}}, {"species": "SiH4", "name": "silane", "formula": "H4Si", "smiles": "[SiH4]", "spin": "singlet"}, {"species": "TaHBr4", "name": "tetrabromohydridotantalum", "formula": "HBr4Ta", "spin": "singlet", "starts_relaxed": {"by the learned potential": 16, "by DFT, until clearly higher": 3}, "in_PBE0-D3(BJ)": {"bonds_to_the_centre": [{"ligand": "H", "count": 1, "distances_Å": {"Ta–H": 1.719}, "bond_order": 0.83, "relaxed_force_constant_N_per_m": 229, "ligand's_intrinsic_charge_e": -0.15}, {"ligand": "Br", "count": 2, "distances_Å": {"Ta–Br": 2.439}, "bond_order": 1.05, "relaxed_force_constant_N_per_m": 208, "ligand's_intrinsic_charge_e": -0.23}, {"ligand": "Br", "count": 2, "distances_Å": {"Ta–Br": 2.409}, "bond_order": 1.11, "relaxed_force_constant_N_per_m": 220, "ligand's_intrinsic_charge_e": -0.21}], "angles_degrees": {"Br–Ta–Br": [96, 120, 154], "Br–Ta–H": [77, 120]}, "centre's_charge_e": {"intrinsic": 1.04, "Bader": 2.25}, "dipole_moment_D": 0.58, "highest_filled_level_eV": -8.03, "orbital_gap_eV": 4.7, "zero_point_energy_kJ_per_mol": 29.2, "entropy_at_298_K_J_per_mol_K": 418, "strongest_harmonic_infrared_bands_[cm⁻¹,km/mol]": [[230, 7], [262, 66], [269, 100], [890, 24], [1988, 75]], "atoms_Å": "Ta 0.000 0.000 0.000; H -1.158 -0.900 -0.895; Br 1.373 -1.628 -1.191; Br 1.008 1.963 -0.966; Br -2.112 1.051 0.619; Br 0.612 -0.704 2.221"}}, {"species": "SiH3Br", "name": "bromosilane", "formula": "H3BrSi", "spin": "singlet", "starts_relaxed": {"by the learned potential": 16, "by DFT, until clearly higher": 3}, "in_PBE0-D3(BJ)": {"bonds_to_the_centre": [{"ligand": "H", "count": 3, "distances_Å": {"Si–H": 1.48}, "bond_order": 0.94, "relaxed_force_constant_N_per_m": 290, "ligand's_intrinsic_charge_e": -0.11}, {"ligand": "Br", "count": 1, "distances_Å": {"Si–Br": 2.217}, "bond_order": 0.96, "relaxed_force_constant_N_per_m": 234, "ligand's_intrinsic_charge_e": -0.28}], "angles_degrees": {"Br–Si–H": [108], "H–Si–H": [111]}, "centre's_charge_e": {"intrinsic": 0.62, "Bader": 2.69}, "dipole_moment_D": 1.25, "highest_filled_level_eV": -8.46, "orbital_gap_eV": 7.8, "zero_point_energy_kJ_per_mol": 67.2, "entropy_at_298_K_J_per_mol_K": 263, "strongest_harmonic_infrared_bands_[cm⁻¹,km/mol]": [[428, 40], [921, 284], [942, 96], [2240, 58], [2255, 161]], "atoms_Å": "Si 0.000 0.000 0.000; H -0.192 -1.029 -1.046; H -1.290 0.641 0.340; H 0.618 -0.595 1.205; Br 1.367 1.556 -0.791"}}], "run_times": ["search over shapes, conformers and spins, with the learned potential OrbMol-v2, 4 runs (5 to 6 atoms): 10 to 16 s each on 4 vCPUs (AMD EPYC).", "PBE0-D3(BJ) relaxations and vibrations, in the DFT code, 2 runs (6 atoms): 425 to 958 s each on 8 vCPUs (AMD EPYC).", "single points in four functionals, with PBE0's charges and bond orders, in the DFT code, 3 runs (6 to 11 atoms): 77 to 241 s each on 8 vCPUs (AMD EPYC).", "PBE0-D3(BJ) relaxations and vibrations, in the DFT code, 2 runs (5 atoms): 10 to 38 s each on 4 vCPUs (AMD EPYC).", "single points in four functionals, with PBE0's charges and bond orders, in the DFT code, 2 runs (5 atoms): 12 to 15 s each on 4 vCPUs (AMD EPYC).", "PBE0 single points without and with spin–orbit coupling, in the DFT code, 2 runs (6 to 11 atoms): 10 to 27 s each on 8 vCPUs (AMD EPYC).", "CCSD(T) in a triple-zeta basis, and MP2 in a quadruple-zeta one, in the DFT code, 2 runs (6 atoms): 127 to 249 s each on 16 vCPUs (AMD EPYC).", "PBE0 single points without and with spin–orbit coupling, in the DFT code, 3 runs (5 to 6 atoms): 2 to 15 s each on 4 vCPUs (AMD EPYC).", "CCSD(T) in a triple-zeta basis, and MP2 in a quadruple-zeta one, in the DFT code, 2 runs (5 atoms): 5 to 7 s each on 4 vCPUs (AMD EPYC).", "search for the saddle point, with the learned potential OrbMol-v2 (11 atoms): 168 s on 4 vCPUs (AMD EPYC).", "PBE0-D3(BJ) saddle search and vibrations, in the DFT code (11 atoms): 670 s on 8 vCPUs (AMD EPYC).", "CCSD(T) in a triple-zeta basis, and MP2 in a quadruple-zeta one, in the DFT code (11 atoms): 28 s on one H200."]}